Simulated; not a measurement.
{"formula": "CrSi2", "space_group": "P6_222", "property": "surface energy and band edges", "of": {"face": "(0 0 0 1)", "termination": "CrSi2, with CrSi2 at 2.10 Å beneath it as cut"}, "method": {"name": "r²SCAN on a slab, with HSE06 for the band edges that are marked so", "program": "dft", "known_error": "In our tests on ten faces, ionisation energies were on average 0.4 eV off in HSE06 and 0.8 in r²SCAN, and up to 1.1 and 1.7 too low (MgO), and seven faces' affinities 0.3 and 0.4 eV off on average, and up to 0.9 and 1.2; the surface energy is untested."}, "notes": ["The slab has no spin, so any moment that Cr would take up at the face is left out.", "The band edges given are the crystal's own.", "Broken Si–Si bonds may be left dangling, and a face that rebonds can have a far lower energy and other band edges.", "The surface stress is rough: in our test on one face of a metal, it went from 0.8 to 1.9 N/m with the mesh and the thickness.", "The cut breaks 24.2 Cr–Si (2.45 Å), 12.1 Cr–Cr (3.03 Å) and 12.1 Si–Si (2.45 Å) bonds per nm², for the two new faces together.", "The slab is bare and stoichiometric. A learned potential (PET-OMat) chose its cut and starting positions, from which r²SCAN relaxed it, with its middle held. A reconstruction may have been missed.", "The remaining notes are on the crystal's structure and ground state.", "A real form can lie above another if it is made at high pressure or temperature. DFT can also misrank two forms, as r²SCAN puts rutile above anatase, and hcp Co above bcc.", "r²SCAN puts the magnetic metals Cr, Fe and Co too low in energy beside many of their compounds, so one that has been made can seem unstable, most of all where that element is among its competing phases.", "In an intermetallic compound, boride, carbide or silicide of a transition metal, the gap in r²SCAN can be too wide as well as too narrow."], "caution": "Some of these results are doubtful; see the notes after them.", "values": {"surface_energy_J_per_m2": 1.99, "ionisation_energy_eV": 4.12, "electron_affinity_eV": 3.55, "ionisation_energy_hse06_eV": 4.16, "electron_affinity_hse06_eV": 2.78, "work_function_eV": 4.13, "gap_at_face_eV": 0.0, "tensile_surface_stress_averaged_over_directions_N_per_m": 2.5, "outer_atoms_move_out_from_slab_middle_A": {"Cr": -0.17, "Si": 0.05}}, "measured": ["Measured on CrSi2 (C40, P6222): work function 3.9 eV.", "Measured on CrSi2 (P6222): work function 3.78 eV."], "structure": {"cell": {"a": 4.365, "c": 6.314}, "sites": [["Cr", "3c", 0.5, 0, 0], ["Si", "6i", 0.1661, 0.3322, 0]], "relaxed_in": "r²SCAN", "starting_structure": "a measured one from the Crystallography Open Database", "slab": {"atoms": 27, "thickness_A": 18.9, "surface_cell": {"a": 4.37, "b": 4.37, "gamma": 120.0}}}, "ground_state": {"method": "r²SCAN", "program": "dft", "energy_above_hull_meV_per_atom": 21, "magnetic_order": "none"}, "notes_on_the_results": {"notes": ["The face has states of its own at the Fermi level. Moments or a larger reconstruction could open a gap and lower the energy.", "HSE06 was run on a mesh that is coarse for a slab with no gap, so its band edges are less sure.", "The remaining notes are on the crystal's structure and ground state.", "The crystal lies 21 meV per atom above another structure of this formula, one from the Materials Project in space group I4/mmm."]}, "run_times": {"this_property": ["The learned potential PET-OMat, first guess at the structure, which DFT may not use (9 atoms): 11 s on 4 vCPUs (Intel Xeon).", "The learned potential PET-OMat, screening and relaxations of candidate slabs, 3 runs (at most 128 atoms): from 44 s (1 face) to 2.4 min (14 faces) on 16 vCPUs, summing to 4.0 min.", "r²SCAN relaxation in a fixed cell, 21 runs (cell with vacuum): from 18 s (18 atoms, 36 k-points, 5 steps) to 27 min (108 atoms, 25 k-points, 5 steps) on 16 vCPUs, summing to 2.0 h.", "r²SCAN single point, 29 runs: from 11 s (36 atoms, 15 k-points, cell with vacuum) to 25 min (108 atoms, 56 k-points, cell with vacuum) on 16 vCPUs, summing to 1.9 h.", "r²SCAN single point, 9 runs: from 20 s (9 atoms, 315 k-points) to 4.2 min (9 atoms, 2,080 k-points) on 4 vCPUs, summing to 11 min.", "r²SCAN single point with band energies (27 atoms, 169 k-points, bands at 34 k-points, cell with vacuum): 57 s on 16 vCPUs (AMD EPYC).", "r²SCAN single point with band energies, 2 runs (9 atoms, bands at 1 k-point): 6 s (245 k-points) and 7 s (180 k-points) on 4 vCPUs (AMD EPYC).", "HSE06 single point with band energies (9 atoms, 180 k-points, bands at 2 k-points): 22 s on 16 vCPUs (AMD EPYC).", "HSE06 single point, 7 runs (cell with vacuum): from 72 s (18 atoms, 25 k-points) to 54 min (72 atoms, 9 k-points) on 16 vCPUs (AMD EPYC), summing to 2.6 h.", "HSE06 single point, with its SCF unconverged, 2 runs (cell with vacuum): 7.2 min (72 atoms, 9 k-points) and 13 min (54 atoms, 10 k-points) on 16 vCPUs (AMD EPYC).", "Together these used 111 vCPU-hours.", "These runs were for 7 cuts of its faces together."]}}